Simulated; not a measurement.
{"formula": "LaAg4Al2", "space_group": "I4/mmm", "property": "optical response and colour of a metal", "method": {"name": "r²SCAN", "program": "dft", "known_error": "In our tests on 21 metals, its reflectance near 633 nm missed the measured one by 4 percentage points in the median, but by 19 to 28 in copper, TiN and AuAl₂, and in an earlier test by 38 in VN."}, "notes": ["The spectrum is that of independent particles, without local fields or spin–orbit coupling. The free electrons' damping isn't calculated, but taken as 0.1 eV. The transitions between bands are smeared by 0.1 eV, and their lifetimes, which would smooth peaks and dips, are left out.", "A reflectance is a flat surface's at normal incidence, and the colour is that of its mirror reflection in daylight. They and ε are means over polarisations. The film is free-standing and has that mean ε, and the sunlight is AM1.5G. The sphere is far smaller than the wavelength, and a value for a range is a mean over photon energy. The dip is the lowest clear local minimum from 390 to 750 nm, and its place is only rough.", "r²SCAN puts the filled d bands of Ag too high, so any transitions from them begin too low, in a true metal by some tenths of an eV. r²SCAN misplaces the f levels of La, so the transitions from or to them are unreliable.", "The lowest plasmon is taken as the first energy at which ε₁ rises through zero with an ε₂ under 2, or under 5 if that zero is sharp. The strongest peak of energy loss can lie far higher. Over 8 eV ε₁ often grazes zero, so the plasmon can be many eV wide, and another zero could have counted. Its energy hasn't been tested against measurement."], "values": {"unscreened_plasma_energy_of_free_electrons_eV": 4.68, "least_unscreened_plasma_energy_over_polarisations_eV": 4.55, "polarisation_of_plasmon_and_onset": "none, as they are those of the mean ε", "lowest_plasmon_eV": 11.33, "interband_onset_eV": null, "reflectance_percent": {"450 nm": 54, "550 nm": 59, "633 nm": 57, "650 nm": 57}, "permittivity_at_633_nm": {"ε1": -1.5, "ε2": 23}, "dip_in_reflectance": {"wavelength_nm": 720, "reflectance_percent": 54}, "interband_ε2": {"0.5 eV": 60, "0.75 eV": 32, "1 eV": 27, "1.25 eV": 24, "1.5 eV": 22, "2 eV": 22, "3 eV": 14, "5 eV": 4.9}, "plasmonic_quality_−ε1/ε2_at_633_nm": 0.07, "colour_CIELAB": {"L*": 81, "a*": -3, "b*": 3, "C*": 4}, "sunlight_absorbed_by_an_opaque_piece_percent": 39, "daylight_through_a_10_nm_film_percent": 20, "width_of_hyperbolic_range_eV": 0.0, "absorption_of_a_small_sphere_in_water_um2_per_um3": {"400 to 700 nm": 15, "700 to 1350 nm": 5.9}, "mean_interband_ε2_from_800_to_2500_nm": 30}, "structure": {"cell": {"a": 7.028, "c": 5.464}, "sites": [["La", "2a", 0, 0, 0], ["Ag", "8h", 0.3037, 0.3037, 0], ["Al", "4d", 0, 0.5, 0.25]], "relaxed_in": "r²SCAN", "starting_structure": "a calculated one from the Alexandria database"}, "ground_state": {"method": "r²SCAN", "program": "dft", "energy_above_hull_meV_per_atom": 44, "magnetic_order": "none"}, "notes_on_the_results": {"notes": ["The free electrons' plasma energy is 4.68 eV (4.6 across c and 4.9 along c). The mean ε₁ first rises through zero at 1.67 eV, but with an ε₂ of 20 that is too damped to count as a plasmon. The lowest zero that is sharp, or has little loss, is the plasmon at 11.33 eV.", "The mean ε₂ of the transitions between bands is already over 1 at 0.3 eV, the lowest energy that is looked at, so no onset is given. A clear window, in which it stays under 1 just above the plasmon, is looked for only where the plasmon lies under 5 eV.", "The absorption of a small sphere of it in water has no strong, clear peak between 0.5 and 5 eV, but rises to 109 μm² per μm³ by 5 eV. The sphere's plasmon needs ε₁ near −3.5 and a small ε₂.", "From 1.62 eV to 1.93 eV, ε₁ is negative for one polarisation and positive for another. But to count as hyperbolic it has to be larger in size than ε₂ in both, and no such range is 0.05 eV wide. Within that stretch it comes nearest at 1.75 eV, where ε is 3.4 + 23i across c and −2.7 + 19i along c."]}, "run_times": {"this_property": ["r²SCAN single point with independent-particle optics (7 atoms, 8×8×8 k-mesh, 100 bands, k·p interpolation between the k-points): 67 s on 4 vCPUs (AMD EPYC)."]}}